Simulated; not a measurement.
{"formula": "VMn5Ga2", "space_group": "I4/mmm", "property": "Bader charges", "method": {"name": "r²SCAN, with Bader's analysis of the density", "program": "our DFT code", "known_error": "In our tests on over 100 crystals, our DFT code's and VASP's mean charges of an element differed by 0.01 e in the median, and by about 0.3 e at most, in perchlorates, where our DFT code's match a calculation with all the electrons."}, "notes": ["A Bader charge is not an oxidation state: in a salt it's usually smaller, and in an alloy it also counts how the atoms share the space.", "Our own script averages the atoms' charges, and gives any maximum of the density on a bond between two like atoms of a non-metal or metalloid to those atoms.", "Electrons between the atoms, as in an electride, count as an atom's unless the density has a maximum there.", "The remaining notes are on the crystal's structure and ground state.", "r²SCAN can give a metal moments that are too large, or that the real one lacks, and can choose the wrong order.", "r²SCAN's large moments on Mn made several metals' volumes over 5% too large in our tests."], "values": {"mean_charges_e": {"V": 0.55, "Mn": 0.1, "Ga": -0.51}, "mean_basin_volumes_Å3": {"V": 12.4, "Mn": 13.8, "Ga": 16.7}}, "structure": {"cell": {"a": 4.401, "c": 11.83}, "sites": [["V", "2a", 0, 0, 0], ["Mn", "2b", 0, 0, 0.5], ["Mn", "8g", 0, 0.5, 0.1227], ["Ga", "4e", 0, 0, 0.2484]], "relaxed_in": "r²SCAN", "starting_structure": "a calculated one from the Alexandria database"}, "ground_state": {"method": "r²SCAN", "program": "our DFT code", "energy_above_hull_meV_per_atom": 52, "magnetic_order": "ferrimagnetic"}, "run_times": {"this_property": ["Our DFT code, r²SCAN single point with Bader charges (8 atoms, 864 k-points, spin-polarised): 92 s on 4 vCPUs (AMD EPYC)."]}}